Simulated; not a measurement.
{"formula": "NbV2O6", "space_group": "P1", "property": "effective masses", "method": {"name": "r²SCAN+U without spin–orbit coupling or phonons, as the bare bands' conductivity masses, averaged over each edge's carriers at 300 K", "program": "The DFT code and BoltzTraP2 26.3.1"}, "notes": ["A carrier's mass is the harmonic mean over directions.", "The distance to the next band is the least at one k-point, among the states within 0.1 eV of the edge.", "The moments are held in their order, which a real crystal may have lost at 300 K. Another order, even of nearly the same energy, can halve or double a heavy mass.", "These masses can depend strongly on the U, and with the same U two codes differed by a quarter in one of our tests. Real carriers in such a crystal may hop as small polarons, which are left out.", "The remaining notes are on the crystal's structure and ground state.", "In our tests on oxides, the gap in r²SCAN with a U missed measured ones by 0.5 eV on average, and was about as often too wide as too narrow.", "r²SCAN+U can choose the wrong magnetic order, or give one to a crystal that really has none."], "caution": "Some of these results are doubtful; see the notes after them.", "values": {"electron_mass_mₑ": 5.4, "electron_masses_by_direction_mₑ": {"at 6° from a": 2.6, "at 13° from b": 9.1, "at 7° from the normal to the ab plane": 16}, "electron_density_of_states_mass_mₑ": 5.6, "effective_density_of_conduction_states_at_300_K_per_cm3": 3.3e+20, "distance_to_the_next_conduction_band_of_its_spin_eV": 0.14, "hole_mass_mₑ": 23, "hole_masses_by_direction_mₑ": {"at 11° from the normal to the bc plane": 12, "at 6° from the normal to the ab plane": 36, "at 7° from b": 47}, "hole_density_of_states_mass_mₑ": 23, "effective_density_of_valence_states_at_300_K_per_cm3": 2.8e+21, "distance_to_the_next_valence_band_of_its_spin_eV": 0.0}, "structure": {"cell": {"a": 3.711, "b": 5.093, "c": 6.162, "alpha": 67.98, "beta": 78.98, "gamma": 73.45}, "sites": [["Nb", "1a", 0, 0, 0], ["V", "1a", 0.3406, 0.2133, 0.3736], ["V", "1a", 0.9688, 0.6927, 0.5639], ["O", "1a", 0.1274, 0.277, 0.6838], ["O", "1a", 0.1777, 0.6304, 0.2644], ["O", "1a", 0.4741, 0.1386, 0.0553], ["O", "1a", 0.4928, 0.7565, 0.5475], ["O", "1a", 0.892, 0.1128, 0.3434], ["O", "1a", 0.9295, 0.7655, 0.857]], "relaxed_in": "r²SCAN+U (U = 1 eV on V)", "starting_structure": "a calculated one from the Alexandria database"}, "ground_state": {"method": "r²SCAN+U", "program": "dft", "energy_above_hull_meV_per_atom": 67, "magnetic_order": "antiferromagnetic"}, "notes_on_the_results": {"notes": ["The gap of these bands, 1.10 eV, is well under HSE06's, 2.40, but HSE06 can overstate the gaps of such compounds, so either may be the nearer.", "The magnetic cell is twice as large as the crystal's primitive cell. That folds the bands, so the next band can be the same one, brought from another wavevector."], "on_the_method": {"known_error": "We have no test on magnets or on bands as narrow as its electrons' and holes', whose masses depend strongly on the functional and the U, and whose real carriers often hop as small polarons."}}, "run_times": {"this_property": ["r²SCAN+U single point with band energies, 5 runs (18 atoms, 240 k-points, spin-polarised): from 22 s (bands at 1 k-point) to 77 s (bands at 320 k-points) on 16 vCPUs (AMD EPYC), summing to 4.6 min.", "BoltzTraP2, band interpolation and Boltzmann transport (18 atoms, 10 bands, 396 irreducible k-points): 6 s on 4 vCPUs (Intel Xeon).", "Together these used 74 vCPU-minutes."]}}